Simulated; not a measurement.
{"material": "amorphous Ti₇₂Si₂₈ oxide", "nominal_atomic_percent": {"O": 66.67, "Si": 9.33, "Ti": 24.0}, "how_its_cells_were_made": "The learned potential PET-MAD-S 1.6 cooled 6 melts of about 100 atoms (starting temperature 3200 to 3700 K) at 71 to 81 K/ps, with its pressure corrected to DFT's, to 45% of their starting temperature, and then to 300 K in a few ps. VASP, in r²SCAN+rVV10 without spin, then relaxed each glass's atoms and volume at 0 K. Springs kept the hot anions from pairing. So fast a quench leaves more disorder than a real glass has, and the composition may really crystallise or unmix.", "cell": "Number 1 of 6. One cell's values scatter about the glass's.", "atoms_in_the_cell": {"O": 66, "Si": 9, "Ti": 24}, "structure": {"method": "A learned potential's quench, last relaxed in r²SCAN+rVV10 by our DFT code.", "cubic_cell_side_angstrom": 10.867, "positions_angstrom": {"O": [[4.56, 10.82, 5.91], [5.41, 0.33, 2.0], [9.48, 7.92, 7.64], [0.3, 9.06, 3.31], [8.42, 1.41, 3.53], [2.37, 4.33, 1.83], [4.06, 9.64, 3.52], [1.91, 1.6, 1.27], [3.77, 7.75, 0.97], [6.41, 2.08, 10.28], [10.33, 3.93, 9.03], [3.2, 1.06, 3.81], [3.8, 10.53, 10.86], [5.52, 7.27, 9.7], [1.41, 7.05, 2.08], [5.88, 4.64, 9.58], [1.89, 3.28, 4.99], [9.88, 1.43, 10.25], [0.86, 0.39, 4.8], [2.32, 9.86, 1.86], [8.63, 9.45, 2.86], [2.09, 8.96, 4.91], [5.76, 2.15, 4.17], [5.1, 8.75, 7.67], [1.12, 5.32, 6.62], [6.75, 3.42, 1.74], [9.94, 5.34, 0.58], [3.48, 10.51, 8.26], [10.38, 10.35, 1.08], [7.87, 0.46, 7.58], [2.21, 5.89, 10.58], [7.93, 0.15, 0.6], [9.8, 7.8, 1.27], [6.04, 10.75, 9.28], [4.91, 5.51, 1.04], [5.65, 7.96, 2.51], [9.33, 5.53, 7.1], [0.09, 7.62, 5.43], [8.62, 5.94, 2.79], [6.53, 6.15, 7.54], [10.78, 2.03, 7.47], [7.44, 8.84, 6.83], [3.44, 6.67, 3.49], [9.38, 10.1, 5.55], [7.91, 3.02, 7.76], [1.13, 9.49, 10.16], [10.42, 3.51, 5.57], [2.54, 1.5, 6.8], [0.48, 6.33, 8.99], [5.78, 9.19, 0.32], [5.18, 7.76, 5.18], [1.42, 3.4, 10.42], [0.83, 5.57, 4.06], [0.27, 10.08, 7.33], [6.54, 10.28, 4.58], [4.0, 2.94, 0.35], [3.14, 8.33, 9.4], [9.2, 9.89, 9.44], [7.99, 6.79, 5.1], [7.84, 4.13, 4.46], [7.54, 6.62, 0.56], [5.08, 1.81, 7.66], [6.01, 5.76, 3.71], [1.63, 0.89, 9.45], [1.59, 7.93, 7.6], [3.9, 5.85, 8.21]], "Si": [[0.85, 4.5, 5.24], [5.02, 7.05, 3.74], [3.92, 0.78, 7.17], [7.61, 5.67, 4.01], [10.04, 9.14, 2.13], [9.36, 10.83, 10.73], [8.97, 6.43, 1.3], [2.46, 3.06, 0.84], [5.45, 5.94, 8.72]], "Ti": [[5.72, 9.21, 6.07], [8.93, 9.87, 7.59], [1.75, 9.65, 8.54], [6.2, 0.35, 0.27], [0.35, 2.14, 9.29], [2.88, 6.12, 1.5], [0.31, 9.49, 5.57], [9.5, 3.68, 7.34], [5.61, 3.78, 0.32], [2.04, 0.02, 0.29], [4.93, 0.55, 3.89], [0.39, 5.06, 10.26], [4.83, 9.26, 9.38], [2.48, 6.77, 8.9], [7.22, 2.8, 3.39], [6.71, 1.67, 8.43], [4.27, 9.4, 1.66], [5.8, 7.14, 0.73], [1.46, 7.29, 3.85], [8.0, 6.96, 6.88], [1.05, 1.91, 5.86], [0.07, 6.78, 7.15], [8.24, 10.6, 4.17], [2.27, 10.36, 3.64]]}}, "density": {"method": "The volume that VASP's r²SCAN+rVV10 gave after the learned potential's quench.", "known_error": "It was 4% from the measured density (root mean square) in 45 oxide glasses and dense films.", "g_per_cm3": 3.18}, "thermal_conductivity": {"method": "Calculated by the harmonic theory of Allen and Feldman, in r²SCAN+rVV10 without spin, by our plane-wave PAW DFT code. That relaxed the cell's atoms again at its volume, to 0.003 eV/Å, and found its force constants by perturbation theory, at 500 eV and Γ. They were interpolated to 4×4×4 wavevectors, with the long-ranged forces of the Born charges. A mode's diffusivity sums its couplings to the others by the heat flux, and we gave that sum's delta function a Gaussian's standard deviation of 1.3 meV, which is four spacings of the lower half of the modes. The modes have Bose–Einstein statistics, and the structure is frozen at every temperature. Anharmonicity, the long free paths of sound waves, any electrons' heat and a film's interfaces are left out.", "known_error": "It usually reads low, and it failed its check on films. For about 55 bulk oxide glasses at room temperature, it gave a median 0.8 of the measured value, and 0.65 to 1.1 for eight in ten. About a quarter of those were measured as diffusivities, which we multiplied by our own heat capacities. For 19 oxide and nitride films the median was 0.8 too, but that range was 0.5 to 1.6, and it predicted the changes between one laboratory's films no better than assuming none. In–Zn and In–Ga–Zn oxides read 0.45 to 0.75, and no oxide of Hf or Zr could be checked. Other temperatures are nearly unchecked, and the cold values can be much lower still, as Si₃N₄'s was at 100 K.", "at_300_k_w_per_m_k": 0.938, "along_x_y_and_z_at_300_k_w_per_m_k": [0.932, 0.97, 0.911], "by_temperature_w_per_m_k": {"100 K": 0.433, "150 K": 0.622, "200 K": 0.76, "250 K": 0.862, "300 K": 0.938, "400 K": 1.04, "500 K": 1.1, "600 K": 1.13}}, "dielectric_response": {"method": "Perturbation theory in r²SCAN+rVV10 by our DFT code, on a shifted 2×2×2 mesh, with the ions' part from the harmonic modes at Γ. One soft mode can dominate that part in a cell.", "known_error": "These weren't themselves checked against measurements. In 356 oxide cells both constants were a median 2% above those of a method in VASP, whose static constant erred by about 25% against measured oxides. That one was 1.6 to 1.8 times too high for five of nine films with much La or Zr, and only 0.4 to 0.6 of the four highest measured constants, those of Nb₂O₅, SrTa₂O₆, LaLuO₃ and a bismuth borate.", "electronic_dielectric_constant": 4.06, "static_dielectric_constant": 16.2, "mean_born_charges_e": {"O": -2.27, "Si": 3.98, "Ti": 4.75}}, "run_times": ["r²SCAN+rVV10 relaxation, perturbation theory with a field and Allen–Feldman sums in our DFT code (99 atoms): 496 s on 16 vCPUs (AMD EPYC)."]}